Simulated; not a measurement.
{"property": "XPS core-level shifts at a defect", "host": "zinc-blende ZnSe", "formula": "ZnSe", "space_group": "F-43m", "defect": "Li on a site of Zn next to an interstitial H", "symbol": "Li_Zn–H_i(0)", "charge": 0, "series": ["Core-level shifts of Li in zinc-blende ZnSe", "Core-level shifts of the host's atoms around a guest on a site of Zn next to an interstitial H in zinc-blende ZnSe"], "method": "Every value is calculated by DFT, and not measured, in the plane-wave PAW program VASP 6.6.1. The cell has 216 sites, on a lattice from r²SCAN in our DFT code, with one mean-value k-point, a cutoff of 320 eV, a finer grid for the density than usual and the PAW files H, Li_GW, Se_GW and Zn. The start is the lowest state of this charge in an earlier search of many sites, shapes and spins, in r²SCAN and HSE06. Its relaxation is in the meta-GGA r²SCAN, as a closed shell. That state's bonds, charges and core levels are used to choose at most three atoms, within 5.5 Å of the defect. On that structure, r²SCAN, the screened hybrid HSE06 and the GGA PBEsol give each one's binding energy as the difference of two total energies (ΔSCF), without and with a whole core hole. Its electron leaves the cell, the valence electrons relax, and the atoms and the other core electrons are held. The hole has no spin, and there is no spin–orbit coupling. Such an energy holds a constant of the PAW file, so only its shift is given, from a reference in the same supercell. Our own code aligns each cell with the perfect one by its far atoms' core levels, and takes out the potential of a charged defect's images, as Kumagai and Oba's point charges (Phys. Rev. B 89, 195205) in the crystal's calculated static permittivity. Bader charges are from critic2, with the smooth valence density summed in the whole density's basins, so they can differ from all-electron ones. The warm-ups start from neutral atoms' density, which in a charged cell draws a harmless warning from VASP's mixer (BRMIX).", "definitions": "A positive shift is to a higher binding energy. It's that between two peaks of one sample, with one Fermi level, in the limit of few defects. A defect that moves the Fermi level also moves all the peaks together, which isn't counted. A charged defect's own potential is counted, with no screening by free carriers or by a nearby defect of the other sign. The initial-state part is from the Kohn–Sham core level in the ground state, and the screening part is the rest, which is negative where the electrons screen the hole better than at the reference. The final state is the one that an SCF with a closed shell reached, and there are no satellites, widths or intensities. Few atoms lie beside a dilute defect, so a shift doesn't show that its peak could be seen. A small v is a vacancy.", "lab_check": "This method missed its lab check, whose mark was a mean miss of 25%. On 36 shifts of a host's atom with one or two known bonds changed, r²SCAN's mean miss was 0.63 eV, or 56% of the measured shifts' mean size (59% in HSE06 and 52% in PBEsol). Of the 34 that were measured at 0.3 eV or more, it gave 33 the right sign and 1 almost no shift, but it gave the smaller shift of Si–H in silicon the wrong sign. All are lines of O, C, Si, Ge or As, so no metal's line was checked, and none was measured at a lone defect in a bulk crystal. They are of the same bond at a surface, at an interface or in a film, where its strain, screening and charge differ. Our shift was too large in 13 of the 14 where our defect was charged (mostly O–H), and too small in 15 of the 22 where it was neutral. On 6 shifts between two forms of a guest, mostly in heavily doped or implanted samples, r²SCAN's mean miss was 2.55 eV (89%), with every sign right. Most of that miss is from two shifts in SiO₂ between forms of opposite charge, which it made about 2.5 times too large.", "known_error": "In our tests in r²SCAN, a cell about twice as large moved 35 shifts at 16 charged defects by a mean 0.02 eV (1.5% of their mean size) and at most 0.08, and 12 shifts at 6 neutral ones by a mean 0.04 eV (6%) and at most 0.15, at a deep defect in silicon. A cutoff of 600 eV with harder PAW files for the light elements moved 20 shifts by a mean 0.01 eV (0.7%). Like atoms' core levels in the perfect cells differ by up to 0.04 eV, and mostly by under 0.01, so a shift of under 0.1 eV means little. Searching 61 defects again, with three times the random moves, found a lower state at 7 of their 183 stable charges (4%).", "notes": ["H has no core level."], "lines": [{"line": "Li 1s", "atom": "Li2", "which": "the defect's own Li", "neighbours_in_r²SCAN": "3 Se at 2.39 to 2.40 Å", "Bader_charge_in_r²SCAN_e": 0.84, "against": "the line of Li_Zn(-1) in the same crystal", "shift_eV": {"r²SCAN": 0.98, "HSE06": 1.01, "PBEsol": 0.93}, "agreement_between_methods": "The three methods agree on the sign. They span 0.08 eV, or 8% of their mean size.", "parts_in_r²SCAN_eV": {"initial_state": 0.95, "screening": 0.03}, "alignment_and_images_included_in_r²SCAN_eV": 0.25, "reference_sites_in_r²SCAN": [{"neighbours": "4 Se at 2.47 Å", "Bader_charge_e": 0.84}]}, {"line": "Se 3d", "atom": "Se3", "which": "an Se that is bonded to H, and is on or near a site of its own, 1.5 Å from the nearest part of the defect", "neighbours_in_r²SCAN": "1 H at 1.47 Å and 3 Zn at 2.52 Å", "Bader_charge_in_r²SCAN_e": -0.33, "against": "the line of Se in the perfect crystal", "shift_eV": {"r²SCAN": 1.1, "HSE06": 1.12, "PBEsol": 0.95}, "agreement_between_methods": "The three methods agree on the sign. They span 0.17 eV, or 16% of their mean size.", "parts_in_r²SCAN_eV": {"initial_state": 0.85, "screening": 0.25}, "alignment_and_images_included_in_r²SCAN_eV": -0.01, "reference_sites_in_r²SCAN": [{"neighbours": "4 Zn at 2.45 Å", "Bader_charge_e": -0.8}]}, {"line": "Se 3d", "atom": "Se4", "which": "of the Se at and around the defect, the one with the largest negative initial-state shift, which is on or near a site of its own, 2.4 Å from the nearest part of the defect", "neighbours_in_r²SCAN": "1 Li at 2.39 Å and 3 Zn at 2.41 to 2.43 Å", "Bader_charge_in_r²SCAN_e": -0.93, "against": "the line of Se in the perfect crystal", "shift_eV": {"r²SCAN": -0.35, "HSE06": -0.36, "PBEsol": -0.34}, "agreement_between_methods": "The three methods agree on the sign. They span 0.02 eV, or 6% of their mean size.", "parts_in_r²SCAN_eV": {"initial_state": -0.46, "screening": 0.11}, "alignment_and_images_included_in_r²SCAN_eV": -0.01, "reference_sites_in_r²SCAN": [{"neighbours": "4 Zn at 2.45 Å", "Bader_charge_e": -0.8}]}], "structure_in_r²SCAN": {"shape": "One H lies between the sites, with 1 Se at 1.47 Å. One Li lies between the sites, with 1 H at 2.32 Å and 3 Se at 2.39 to 2.40 Å. A 4-fold site of Zn is empty, 1.27 Å from the H and 1.05 Å from the Li. Those two atoms are 2.32 Å apart.", "largest_force_eV_per_Å": 0.02, "triplet_above_the_closed_shell_at_this_structure_and_k_point_eV": 2.43, "nearest_and_most_shifted_atoms": {"columns": "atom, x, y and z (Å from the defect's middle), Bader charge (e), and initial-state shift (eV; Li 1s, Se 3d and Zn 2p) from its own site in the perfect crystal, or for one of the defect's own atoms from its reference", "rows": ["H1 -0.693 -0.688 0.690 -0.07 –", "Li2 0.653 0.646 -0.650 +0.84 +0.95", "Se3 -1.541 -1.539 1.540 -0.33 +0.85", "Se4 1.484 -1.437 -1.482 -0.93 -0.46", "Se5 1.480 1.481 1.436 -0.93 -0.45", "Se6 -1.433 1.481 -1.481 -0.93 -0.45", "Zn7 -2.872 0.137 2.869 +0.80 +0.18", "Zn8 -2.872 -2.869 -0.136 +0.80 +0.18", "Zn9 0.134 -2.869 2.872 +0.80 +0.18", "Zn10 2.888 -0.031 -2.886 +0.78 -0.06", "Zn11 2.885 2.889 0.035 +0.78 -0.06", "Zn12 -0.032 2.888 -2.887 +0.78 -0.06", "Se13 4.262 1.453 -1.449 -0.81 -0.04", "Se14 1.451 1.451 -4.263 -0.81 -0.04", "Se15 1.449 4.265 -1.449 -0.81 -0.04", "Zn16 -2.781 2.899 -0.071 +0.80 -0.08", "Zn17 0.068 -2.782 -2.898 +0.80 -0.08"]}, "references": {"Li_Zn(-1)": "One Li lies on a 4-fold site of Zn, with 4 Se at 2.47 Å."}, "primitive_cell_Å": ["2.8333 -2.8333 0.0000", "-2.8333 0.0000 -2.8333", "2.8333 2.8333 0.0000"], "supercell_matrix": [[-3, 0, 3], [-3, 0, -3], [-3, -6, -3]], "nearest_image_Å": 17}, "run_times": ["r²SCAN relaxation in VASP, with core levels and a triplet's single point, 2 runs (216 to 217 atoms): 2,060 to 2,790 s each on 16 vCPUs (AMD EPYC).", "r²SCAN relaxation of the perfect cell in VASP, with core levels (216 atoms): 1,270 s on 16 vCPUs (AMD EPYC).", "r²SCAN single point in VASP, and its Bader charges in critic2, 3 runs (216 to 217 atoms): 962 to 1,496 s each on 16 vCPUs (AMD EPYC, Intel Xeon).", "r²SCAN single points without a core hole and with each, in VASP, from a semilocal warm-up, 3 runs (216 to 217 atoms): 1,395 to 3,895 s each on 16 vCPUs (AMD EPYC, Intel Xeon).", "HSE06 single point without a core hole, in VASP, from a semilocal warm-up, 3 runs (216 to 217 atoms): 5,394 to 6,090 s each on 16 vCPUs (AMD EPYC, Intel Xeon).", "HSE06 single point with a core hole, in VASP, from a semilocal warm-up, 5 runs (216 to 217 atoms): 3,988 to 7,164 s each on 16 vCPUs (AMD EPYC, Intel Xeon).", "PBEsol single points without a core hole and with each, in VASP, from a semilocal warm-up, 3 runs (216 to 217 atoms): 960 to 1,775 s each on 16 vCPUs (AMD EPYC, Intel Xeon).", "PBEsol single point without a core hole, in VASP, from a semilocal warm-up (216 atoms): 450 s on 16 vCPUs (AMD EPYC)."]}